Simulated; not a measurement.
{"formula": "La2AgSi3", "space_group": "Imm2", "property": "Bader charges", "method": {"name": "r²SCAN, with Bader's analysis of the density", "program": "our DFT code", "known_error": "In our tests on over 100 crystals, our DFT code's and VASP's mean charges of an element differed by 0.01 e in the median, and by about 0.3 e at most, in perchlorates, where our DFT code's match a calculation with all the electrons."}, "notes": ["Sites are numbered by element in the order of the structure's list, and are given only where an element's atoms differ by 0.05 e or more.", "A Bader charge is not an oxidation state: in a salt it's usually smaller, and in an alloy it also counts how the atoms share the space.", "Our own script averages the atoms' charges, and gives any maximum of the density on a bond between two like atoms of a non-metal or metalloid to those atoms.", "Electrons between the atoms, as in an electride, count as an atom's unless the density has a maximum there."], "structure": {"cell": {"a": 4.197, "b": 4.427, "c": 14.549}, "sites": [["La", "2a", 0, 0, 0], ["La", "2b", 0, 0.5, 0.2622], ["Ag", "2a", 0, 0, 0.5916], ["Si", "2a", 0, 0, 0.4202], ["Si", "2b", 0, 0.5, 0.6751], ["Si", "2b", 0, 0.5, 0.8371]], "relaxed_in": "r²SCAN", "starting_structure": "a guess, made by putting other elements into another crystal's structure, and relaxing or resizing it with learned potentials"}, "values": {"mean_charges_e": {"La": 1.48, "Ag": -0.76, "Si": -0.73}, "charges_of_unlike_sites_e": {"Si1": -0.75, "Si2": -0.64, "Si3": -0.82}, "mean_basin_volumes_Å3": {"La": 22.6, "Ag": 23.4, "Si": 22.2}}, "ground_state": {"method": "r²SCAN", "program": "our DFT code", "energy_above_hull_meV_per_atom": 23, "magnetic_order": "none"}, "notes_on_the_results": {"notes": ["The remaining notes are on the crystal's structure and ground state.", "The crystal lies 23 meV per atom above another structure of this formula, one from OQMD in space group Fmmm."]}, "run_times": {"this_property": ["Our DFT code, r²SCAN single point with Bader charges (6 atoms, 720 k-points): 27 s on 4 vCPUs (AMD EPYC)."]}}